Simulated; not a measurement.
{"formula": "KPaVO5", "space_group": "C2/c", "property": "electric field gradients and quadrupole couplings", "method": {"name": "r²SCAN", "program": "dft", "known_error": "In our tests on 74 crystals, none a known magnet or with a U, 83 quadrupole couplings lay typically 10% from the measured ones, but small ones can be far off, and in four salts with nearly degenerate d orbitals Fe's Mössbauer splittings were mostly 1.6 to 3 times too large."}, "notes": ["The gradients are for atoms at rest. Vzz is the tensor's principal value of largest size. A coupling is the size of eQVzz/h, for the isotope's tabulated quadrupole moment Q (Stone, IAEA, INDC(NDS)-0833, 2021). A site's number counts its element's sites in the structure's order.", "Spin–orbit coupling is left out, which can move the gradients at and beside Pa. In our tests it moved some heavy elements' by next to nothing, and Bi's in Bi₂Se₃ by over half.", "The gradients are those of the magnetic state, whose order, uneven filling of the orbitals or slight distortion can give a site a gradient or an asymmetry that the structure's symmetry forbids. Where it makes a site's atoms differ, the largest is given. An NQR line leaves out the hyperfine field of that order, which would split it.", "The remaining notes are on the crystal's structure and ground state.", "Few compounds of Pa have been made, so a missing competing phase is likelier than usual.", "r²SCAN can choose the wrong magnetic order, or give one to a crystal that really has none."], "caution": "Some of these results are doubtful; see the notes after them.", "values": {"sites": {"K": {"Vzz_1e21_V_per_m2": 3.0, "asymmetry": 0.8, "isotope": "39K", "quadrupole_coupling_size_MHz": 4.37, "highest_NQR_line_MHz": 2.41}, "Pa": {"Vzz_1e21_V_per_m2": null}, "V": {"Vzz_1e21_V_per_m2": 5.55, "asymmetry": 0.69, "Vzz_axis": "along b", "isotope": "51V", "quadrupole_coupling_size_MHz": 6.98, "highest_NQR_line_MHz": 1.42}, "O1": {"Vzz_1e21_V_per_m2": 0.59, "asymmetry": 0.02, "isotope": "17O", "quadrupole_coupling_size_MHz": 0.362, "highest_NQR_line_MHz": 0.109}, "O2": {"Vzz_1e21_V_per_m2": 2.21, "asymmetry": 0.88, "isotope": "17O", "quadrupole_coupling_size_MHz": 1.37, "highest_NQR_line_MHz": 0.369}, "O3": {"Vzz_1e21_V_per_m2": 2.46, "asymmetry": 0.96, "isotope": "17O", "quadrupole_coupling_size_MHz": 1.52, "highest_NQR_line_MHz": 0.406}}}, "structure": {"cell": {"a": 7.339, "b": 9.846, "c": 8.004, "beta": 114.22}, "sites": [["K", "4e", 0, 0.3338, 0.25], ["Pa", "4a", 0, 0, 0], ["V", "4e", 0, 0.6843, 0.25], ["O", "4e", 0, 0.0704, 0.25], ["O", "8f", 0.0846, 0.2055, 0.6177], ["O", "8f", 0.1858, 0.4291, 0.8971]], "relaxed_in": "r²SCAN", "starting_structure": "a calculated one from the Alexandria database"}, "ground_state": {"method": "r²SCAN", "program": "dft", "energy_above_hull_meV_per_atom": 69, "magnetic_order": "ferromagnetic"}, "notes_on_the_results": {"notes": ["In 10²¹ V/m², Vzz comes out as +28.9 (asymmetry 0.87) at Pa. That isn't given as a value, since the f shell may be partly filled, and this calculation can't be relied on for which of its orbitals are filled.", "By Löwdin's projections, V's d orbitals hold 3.26 electrons, and dxy + dx²−y² − (dxz + dyz)/2 − dz² is +0.48, with z along the axis of Vzz. These counts move charge from anions to cations, so they compare only between sites with like neighbours, and to about 0.03 electron. A positive imbalance makes Vzz more positive, but uneven p orbitals, which aren't counted, often outweigh it.", "Where the asymmetry is near 1, Vzz's sign and axis say little.", "The remaining notes are on the crystal's structure and ground state.", "Without a U, the gap in r²SCAN of a compound with moments on an open d shell can be several times too narrow."]}, "run_times": {"this_property": ["r²SCAN single point with electric field gradients (16 atoms, 200 k-points, spin-polarised): 35 s on 16 vCPUs (AMD EPYC).", "r²SCAN single point (16 atoms, 200 k-points, spin-polarised): 55 s on 16 vCPUs (Intel Xeon).", "Together these used 24 vCPU-minutes."]}}